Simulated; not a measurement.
{"formula": "LiGaSe2", "space_group": "Pna2_1", "property": "an insulator's gap by self-consistent GW, the same whatever the starting functional", "method": {"name": "QSGW, starting from the crystal as relaxed in r²SCAN", "program": "VASP 6.6.1; our DFT code", "as_run": ["QSGW, by VASP on top of our DFT code's G₀W₀, on the structure that r²SCAN relaxed in our DFT code, without spin–orbit coupling or phonons. Starting from HSE06, the levels and orbitals are iterated in both G and the screening."], "by_quantity": ["band gap, least direct gap: QSGW"], "in_general": "Quasiparticle self-consistent GW iterates the levels and orbitals until they reproduce themselves, so it doesn't depend on the starting functional. Its screening lacks the attraction between electrons and holes and is too weak, so its gaps were 0.55 eV wider than measured ones on average over 154 crystals (Großmann and colleagues, 2025). Spin–orbit coupling and phonons, which both narrow gaps, are left out. Our DFT code calculates the first step and VASP the further cycles. Our own scripts extrapolate the first step in plane waves and k-points, add the cycles' change, corrected for their coarse mesh, and interpolate onto denser bands."}, "notes": ["QSGW, by VASP on top of our DFT code's G₀W₀, on the structure that r²SCAN relaxed in our DFT code, without spin–orbit coupling or phonons. Starting from HSE06, the levels and orbitals are iterated in both G and the screening."], "structure": {"cell": {"a": 6.878, "b": 8.278, "c": 6.591}, "sites": [["Li", "4a", 0.0875, 0.1218, 0], ["Ga", "4a", 0.0729, 0.626, 0.0032], ["Se", "4a", 0.0662, 0.6184, 0.3704], ["Se", "4a", 0.0937, 0.1346, 0.3871]], "relaxed_in": "r²SCAN", "starting_structure": "a measured one from the Crystallography Open Database"}, "values": {"band_gap_by_QSGW_in_eV": 4.33, "least_direct_gap_by_QSGW_in_eV": 4.33}, "notes_on_the_results": {"notes": ["Band gap by QSGW: 4.33 eV, direct, at Γ.", "Between the two edge states HSE06 gives a gap of 3.21 eV, one step of GW from it gives 3.96 and QSGW gives 4.33."], "on_the_method": {"caveats": ["The numerical error is about ±0.09 eV, its largest part from the first step's extrapolations."], "uncertainty_of_the_calculation": {"band gap": "0.09 eV"}}}, "run_times": {"this_calculation": ["Our DFT code, G₀W₀@HSE06 quasiparticle energies with their ground state, 2 runs (16 atoms, 948 bands, 100 eV screening cutoff): 31 s (8 k-points) and 73 s (16 k-points) on 16 vCPUs (AMD EPYC).", "Our DFT code, G₀W₀@r²SCAN quasiparticle energies with their ground state, 2 runs (16 atoms, 2 k-points): 26 s (948 bands, 100 eV screening cutoff) and 55 s (1,029 bands, 105 eV screening cutoff) on 4 vCPUs (AMD EPYC).", "Our DFT code, G₀W₀@r²SCAN quasiparticle energies with their ground state (16 atoms, 2 k-points, 1,918 bands, 165 eV screening cutoff): 20 s on 16 vCPUs (AMD EPYC).", "Our DFT code, G₀W₀@r²SCAN quasiparticle energies with their ground state (16 atoms, 2 k-points, 3,685 bands, 260 eV screening cutoff): 76 s on 60 vCPUs (AMD EPYC).", "Our DFT code, r²SCAN single point with band energies (16 atoms, 36 k-points, bands at 2 k-points): 25 s on 4 vCPUs (AMD EPYC)."]}}